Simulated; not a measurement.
{"formula": "YAg6Al6", "space_group": "Immm", "property": "orbital make-up of the electronic states", "method": {"name": "r²SCAN, with Löwdin's projections of the states", "program": "our DFT code", "known_error": "In our tests on 61 crystals, our DFT code and VASP agreed within 0.05 eV on a centre and 1 point on a share nine times in ten, but another choice of orbitals often changes a share by 10 to 60% of itself, and typically moves a centre by 0.1 eV, or by 0.3 for an early metal's d and 0.7 for a metal's p."}, "notes": ["Our DFT code projects the states on free atoms' orbitals, made orthogonal by Löwdin's method, and our own script averages over energy, so counts and shares are approximate.", "A shell's centre is the mean energy of the middle 80% of its filled states, over all its element's atoms, and its marks are the means around their 10% and 90% points. Its count includes its share of the bonds, so a formally empty shell has one too.", "Energies are from the Fermi level, and states are counted down to −12 eV, or −17 for Y 4d and Al 3p. A shell may have gaps between its marks, so its centre is a mean and needn't be a level. Weight in a distant band can pull a mark far out, and the centre too.", "Densities of states are of both spins, and are converged to about 5%, except beside narrow peaks and in dips. Those at the Fermi level are averaged over about 0.1 eV, so beside a steep edge they take in its tail.", "The rest of the states lies in shells that aren't named, such as most elements' outer s, or in no orbital, as between the atoms. Most metals' empty p shells aren't projected on, so their neighbours' counts and shares take in part of that weight.", "The d shell of Y is wide enough to take in part of the neighbours' states, so its weight in the filled states and at the Fermi level can be too high."], "caution": "The crystal's structure or ground state is in some doubt; see the notes after the results.", "structure": {"cell": {"a": 5.482, "b": 9.012, "c": 9.29}, "sites": [["Y", "2a", 0, 0, 0], ["Ag", "4h", 0, 0.295, 0.5], ["Ag", "8k", 0.25, 0.25, 0.25], ["Al", "4g", 0, 0.3515, 0], ["Al", "4i", 0, 0, 0.3549], ["Al", "4j", 0.5, 0, 0.2205]], "relaxed_in": "r²SCAN", "starting_structure": "a guess, made by putting other elements into another crystal's structure, and relaxing or resizing it with learned potentials"}, "values": {"filled_shells": {"Y 4d": {"electrons_per_atom": 2.3, "centre_eV": -2.08, "lower_mark_eV": -6.2, "upper_mark_eV": -0.3}, "Ag 4d": {"electrons_per_atom": 9.7, "centre_eV": -5.69, "lower_mark_eV": -7.0, "upper_mark_eV": -4.2}, "Al 3p": {"electrons_per_atom": 2.4, "centre_eV": -3.55, "lower_mark_eV": -7.5, "upper_mark_eV": -0.7}}, "states_at_the_fermi_level_per_eV_per_atom": 0.25, "mean_states_per_eV_per_atom_in_ranges_from_the_fermi_level": {"−1.5 to 0 eV": 0.36, "−0.3 to 0 eV": 0.28, "0 to 0.3 eV": 0.23, "0 to 1.5 eV": 0.26}, "shares_at_the_fermi_level_percent": {"Al 3p": 46, "Y 4d": 22, "Ag 4d": 9, "the rest": 22}, "states_at_the_fermi_level_per_eV_per_atom_of_its_element": {"Y 4d": 0.7, "Ag 4d": 0.05, "Al 3p": 0.25}}, "ground_state": {"method": "r²SCAN", "program": "our DFT code", "energy_above_hull_meV_per_atom": 23, "magnetic_order": "none"}, "notes_on_the_results": {"notes": ["Within 1.5 eV of the Fermi level the density of states, per eV and atom and averaged over about 0.1 eV, is highest (0.48) at −1.45 eV. It stays above half of that from −2.88 to +0.03 eV, which reaches beyond those 1.5 eV. Within 1.5 eV of the Fermi level it is lowest (0.22) at +0.10 eV.", "The remaining notes are on the crystal's structure and ground state.", "Another structure of this formula, one from Alexandria in space group Immm too but with its atoms arranged differently, lies 14 meV per atom below the crystal."]}, "run_times": {"this_property": ["Our DFT code, r²SCAN single point with density of states (13 atoms, 8×8×8 k-mesh, 14×14×14 k-mesh for the density of states): 50 s on 16 vCPUs (Intel Xeon)."]}}